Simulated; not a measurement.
{"formula": "Ti3MoNi", "space_group": "Cmcm", "property": "Bader charges", "method": {"name": "r²SCAN, with Bader's analysis of the density", "program": "our DFT code", "known_error": "In our tests on over 100 crystals, our DFT code's and VASP's mean charges of an element differed by 0.01 e in the median, and by about 0.3 e at most, in perchlorates, where our DFT code's match a calculation with all the electrons."}, "notes": ["Sites are numbered by element in the order of the structure's list, and are given only where an element's atoms differ by 0.05 e or more.", "A Bader charge is not an oxidation state: in a salt it's usually smaller, and in an alloy it also counts how the atoms share the space.", "Our own script averages the atoms' charges, and gives any maximum of the density on a bond between two like atoms of a non-metal or metalloid to those atoms.", "Electrons between the atoms, as in an electride, count as an atom's unless the density has a maximum there."], "values": {"mean_charges_e": {"Ti": 0.9, "Mo": -1.31, "Ni": -1.39}, "charges_of_unlike_sites_e": {"Ti1": 0.76, "Ti2": 1.2, "Ti3": 0.74}, "mean_basin_volumes_Å3": {"Ti": 11.8, "Mo": 21.3, "Ni": 17.5}}, "structure": {"cell": {"a": 4.345, "b": 15.725, "c": 4.352}, "sites": [["Ti", "4c", 0, 0.0568, 0.25], ["Ti", "4c", 0, 0.2497, 0.25], ["Ti", "4c", 0, 0.4421, 0.25], ["Mo", "4c", 0, 0.8474, 0.25], ["Ni", "4c", 0, 0.6511, 0.25]], "relaxed_in": "r²SCAN", "starting_structure": "a calculated one from the Alexandria database"}, "ground_state": {"method": "r²SCAN", "program": "our DFT code", "energy_above_hull_meV_per_atom": 16, "magnetic_order": "none"}, "run_times": {"this_property": ["Our DFT code, r²SCAN single point with Bader charges (10 atoms, 576 k-points): 62 s on 4 vCPUs (AMD EPYC)."]}}